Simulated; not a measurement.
{"formula": "Rb3RuO3", "space_group": "Cmcm", "property": "relaxed structure and formation energy", "method": {"name": "r²SCAN", "program": "dft", "known_error": "On oxides and halides in our tests, it missed measured formation enthalpies by 0.07 eV per atom and volumes by 1% on average. Its competing phases and elements may have used any of our builds. Put on one zero, their energies agreed within 0.13 meV per atom in nine of ten, but about one magnetic run in fifty ended in another state."}, "notes": ["A learned potential took the relaxation's first steps, and DFT finished it. No distortion of lower symmetry was looked for, except any that an order of spins or orbitals brings, so the crystal may be unstable against one.", "The hull is built from a list of measured and predicted phases of these elements, in the same method. Most of those were relaxed by a learned potential and then loosely by DFT, which in a few left the potential's cell as it was.", "In our tests the cohesive energies of 22 transition metals missed by 0.4 eV per atom on average, and a compound carries its elements' errors in proportion.", "A label such as Rb1 counts that element's sites, in the structure's order.", "The formation energy is relative to bcc Rb, hcp Ru and O₂ molecules.", "The calculation leaves out spin–orbit coupling, which is strong on Ru, and can change or remove the moments, and with them the order and any gap.", "r²SCAN can choose the wrong magnetic order, or give one to a crystal that really has none."], "caution": "Some of these results are doubtful; see the notes after them.", "values": {"formation_energy_eV_per_atom": -1.318, "energy_above_hull_meV_per_atom": 0, "cohesive_energy_eV_per_atom": 3.76, "band_gap_eV": 1.01, "gap_is_direct": false, "least_direct_gap_eV": 1.08, "density_g_per_cm3": 4.29, "volume_Å3_per_atom": 22.42, "magnetic_order": "antiferromagnetic", "kind_of_order_is_decided_in_this_method": true, "net_moment_μB_per_formula_unit": 0.0, "dimensions_of_bonding": 3, "is_polar": false, "nearest_neighbours_Å": {"Ru–O": 1.81, "Rb–O": 2.8}, "neighbours": {"Rb1": "5 O (1 at 2.80, 2 at 2.93 and 2 at 3.07 Å) [RbO₅ square pyramid]", "Rb2": "5 O at 2.82 to 3.06 Å", "Ru": "3 O (2 at 1.81 and 1 at 1.87 Å) [RuO₃ trigonal plane]", "O1": "1 Ru at 1.87 Å and 5 Rb (1 at 2.80, 2 at 2.82 and 2 at 2.93 Å)", "O2": "1 Ru at 1.81 Å and 5 Rb at 2.90 to 3.07 Å"}, "shortest_distances_of_other_pairs_Å": {"Rb–Ru": 3.52, "Rb–Rb": 3.7}, "lowest_mixture_of_other_formulas": [{"formula": "Rb4RuO4", "space_group": "I4/m", "share_of_atoms": 0.964, "formation_energy_eV_per_atom": -1.358, "structure_is_from": "Alexandria"}, {"formula": "Ru", "share_of_atoms": 0.036}], "energy_above_that_mixture_meV_per_atom": -9}, "structure": {"cell": {"a": 9.418, "b": 11.452, "c": 5.821}, "sites": [["Rb", "4c", 0, 0.1086, 0.25], ["Rb", "8g", 0.2018, 0.3856, 0.25], ["Ru", "4c", 0, 0.7007, 0.25], ["O", "4c", 0, 0.8644, 0.25], ["O", "8g", 0.176, 0.6376, 0.25]], "relaxed_in": "r²SCAN", "before_relaxation": {"source": "a calculated one from the Alexandria database", "space_group": "Cmcm", "cell": {"a": 9.639, "b": 11.625, "c": 5.892}, "sites": [["Rb", "4c", 0, 0.1085, 0.25], ["Rb", "8g", 0.2028, 0.3846, 0.25], ["Ru", "4c", 0, 0.7009, 0.25], ["O", "4c", 0, 0.8645, 0.25], ["O", "8g", 0.1738, 0.6378, 0.25]]}}, "notes_on_the_results": {"notes": ["Another structure of this formula, one built by analogy with a form of Rb₃FeO₃, in space group C2/m, lies 62 meV per atom above the crystal.", "The band gap is indirect, from Γ to the zone-boundary point k = (0, 0, 0.5). The least direct gap lies at Γ. Here k is in the reciprocal axes of the conventional cell.", "Without a U, the gap in r²SCAN of a compound with moments on an open d shell can be several times too narrow."]}, "run_times": {"relaxation_and_ground_state": ["The learned potential PET-MAD, first guess at the structure, which DFT may not use (14 atoms): 17 s on 4 vCPUs (AMD EPYC).", "r²SCAN single point, 6 runs (14 atoms): from 15 s (54 k-points, light settings) to 37 s (54 k-points, spin-polarised, light settings) on 4 vCPUs (Intel Xeon), summing to 2.5 min.", "r²SCAN single point, 10 runs (spin-polarised): from 13 s to 23 s (both of those: 28 atoms, 36 k-points, light settings) on 16 vCPUs, summing to 2.9 min.", "r²SCAN relaxation, 2 runs (14 atoms, spin-polarised): 7 s (54 k-points, 2 steps) and 17 s (32 k-points, 7 steps) on 16 vCPUs (Intel Xeon).", "r²SCAN single point with band energies, 2 runs (14 atoms, 120 k-points, spin-polarised): 27 s (bands at 15 k-points) and 30 s (bands at 55 k-points) on 16 vCPUs (Intel Xeon).", "Together these used 80 vCPU-minutes."]}}